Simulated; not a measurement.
{"formula": "LiAgAl2Se4", "space_group": "I-4", "property": "elastic stiffness", "method": {"name": "r²SCAN, from the stresses under strains of about 1% with the atoms relaxed, at 0 K", "program": "dft", "known_error": "In our tests of r²SCAN on semiconductors and insulators without moments, the bulk modulus was typically 6% from the measured one (167 crystals), and the shear modulus 4%, mostly too high (57)."}, "notes": ["The constants are the independent ones, in Voigt's notation, with x along a and y in the plane of a and b.", "The first three moduli are a polycrystal's, as Hill's means of Reuss's and Voigt's bounds, and they give the sound speeds and the Debye temperature. The hydrostatic bulk modulus is a single crystal's, in the limit of zero pressure. The minimum conductivity is Cahill's estimate of what vibrations alone would carry in the same solid fully disordered, at high temperature, and isn't the crystal's.", "An elastically stable crystal can still have unstable vibrations.", "The remaining notes are on the crystal's structure and ground state.", "r²SCAN puts Cu's and Ag's filled d levels too high, so such a compound's gap is typically 0.6 to 1.1 eV too narrow, and can close."], "values": {"bulk_modulus_GPa": 48.4, "shear_modulus_GPa": 19.3, "young_modulus_GPa": 51.1, "poisson_ratio": 0.32, "elastically_stable": true, "elastic_constants_GPa": {"C11": 67.1, "C12": 36.4, "C13": 41.9, "C33": 61.6, "C44": 27.3, "C66": 24.3, "C16": -0.7}, "density_g_per_cm3": 4.21, "hydrostatic_bulk_modulus_GPa": 48.4, "bulk_modulus_bounds_GPa": [48.4, 48.4], "shear_modulus_bounds_GPa": [17.8, 20.8], "universal_anisotropy_index": 0.85, "bulk_over_shear_modulus": 2.51, "young_moduli_along_x_y_z_GPa": [37.0, 37.0, 27.7], "linear_compressibilities_along_x_y_z_per_TPa": [6.88, 6.88, 6.88], "longitudinal_sound_speed_km_per_s": 4.2, "transverse_sound_speed_km_per_s": 2.14, "mean_sound_speed_km_per_s": 2.4, "debye_temperature_K": 248, "minimum_lattice_thermal_conductivity_W_per_m_K": 0.57}, "structure": {"cell": {"a": 5.94, "c": 10.84}, "sites": [["Li", "2a", 0, 0, 0], ["Ag", "2c", 0, 0.5, 0.25], ["Al", "2b", 0, 0, 0.5], ["Al", "2d", 0, 0.5, 0.75], ["Se", "8g", 0.2193, 0.2571, 0.6209]], "relaxed_in": "r²SCAN", "starting_structure": "a calculated one, made by putting other elements into a structure from the Materials Project or the Crystallography Open Database and relaxing it with the learned potential PET-OMat"}, "ground_state": {"method": "r²SCAN", "program": "dft", "energy_above_hull_meV_per_atom": 0, "magnetic_order": "none"}, "run_times": {"this_property": ["r²SCAN relaxation in a fixed cell for the elastic constants, 5 runs (8 atoms, 5×5×5 k-mesh): from 14 s (4 steps) to 64 s (5 steps) on 4 vCPUs, summing to 3.0 min."]}}